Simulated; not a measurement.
{"formula": "CaWO4", "space_group": "I4_1/a", "property": "point defect", "of": {"defect": "Nb on W's site"}, "method": {"name": "HSE06 supercell at one k-point, with the atoms held where r²SCAN left them after a search in PBEsol, and corrected for its size", "program": "VASP 6.6.1, with our DFT code for the band gap and the permittivities, and pydefect 0.10.1 for the correction", "known_error": "Only two deep acceptors' levels were checked, which were 0.06 and 0.13 eV deeper than measured; it binds localised holes less deeply than our study in r²SCAN, by up to 2 eV in the widest gaps."}, "notes": ["Charges from +3 to −1 were calculated, in a supercell of 60 atoms whose images lie 10.0 Å apart. There, at one mean-value k-point, away from Γ, VASP relaxed 16 defect structures with PBEsol, and then, with r²SCAN, the best at each charge that the defect held. A relaxation stops, often at its first step in the second functional, once it is predicted to gain under 4 meV more in the first or 8 meV in the second, and that gain is counted. One that runs out of steps may have up to 50 meV left. The size correction (after Kumagai and Oba) uses a static permittivity of 9.3 to 10.9 by axis.", "Where Nb has a partly filled d or f shell, its levels are less sure, since its structures and spins are r²SCAN's, and a hybrid too can misplace such a shell.", "This Nb has no valence electron left to give once the defect's charge is −1, so at +1 the further holes are on the host's atoms, some of which may have formed a new bond. Only the nearest neighbours are listed, so longer bonds may be left out.", "In such a compound of W, HSE06's gap may be too wide as well as too narrow, and the levels' depths err with it.", "The remaining notes are on the crystal's structure and ground state.", "In a wide-gap oxide of Ti, V, Nb, Ta, Mo or W, the gap in r²SCAN is typically 0 to 15% below the measured edge of absorption, by our tests."], "caution": "Some of these results are doubtful; see the notes after them.", "structure": {"origin_choice": 2, "cell": {"a": 5.243, "c": 11.341}, "sites": [["Ca", "4a", 0, 0.25, 0.125], ["W", "4b", 0, 0.25, 0.625], ["O", "16f", 0.1535, 0.0087, 0.711]], "relaxed_in": "r²SCAN", "starting_structure": "a calculated one from the Materials Project"}, "values": {"host_band_gap_eV": 5.68, "stable_charges": [1, -1], "further_charges_may_be_stable": true, "transition_levels": [{"charges": "+1/-1", "above_valence_band_eV": 1.35, "below_conduction_band_eV": 4.34}]}, "ground_state": {"method": "r²SCAN", "program": "our DFT code", "energy_above_hull_meV_per_atom": 0, "magnetic_order": "none"}, "notes_on_the_results": {"notes": ["VASP then ran HSE06 on five of the defect's structures and on the perfect cell, with the atoms held. Those are the states that were stable in r²SCAN or might become so, and the hybrid hasn't tested any other charge. The valence-band top is the perfect cell's highest level, moved by r²SCAN's step from its k-point to the true top, and the gap of 5.7 eV is HSE06's by our DFT code. These values leave out spin–orbit coupling, which narrows the ground state's gap by 0.04 eV.", "A charge of +2 isn't counted, since in r²SCAN the last carrier at +2 lies on the host, and is repelled by the defect.", "As the Fermi level rises through the gap, the defect's charge seems to go from +2 to +1, then −1. (+2/+1) isn't settled, and came out 0.36 eV above the valence-band top and 5.32 eV below the conduction-band bottom. (+1/−1) lies 1.35 eV above the valence-band top and 4.34 eV below the conduction-band bottom. It takes more than one electron at once (negative U), and there the charge 0 lies 0.21 eV higher.", "Counting from the valence-band top, the study from r²SCAN's energies, in the same gap, has (+2/+1) at 0.51 eV; (+1/0) unsettled at 0.89 eV; (0/−1) at 1.49 eV. That study's energy at a charge of 0 isn't plain r²SCAN's, whose self-interaction tends to spread a carrier. The trapped hole's energy is taken from its orbital, as calculated in the same structure without that carrier. Not all of that study's levels are settled.", "At a charge of −1, it has 4 O at 1.89 Å, where W had 4 O at 1.79 Å. At a charge of +1, it has 5 O at 1.83 to 2.20 Å, where W had 4 O at 1.79 Å, and lies 0.5 Å off the site, and one O atom has moved 1.0 Å off its site. At a charge of +2, with one unpaired electron and 76% of the atoms' spin on two O, it has 5 O at 1.81 to 2.16 Å, where W had 4 O at 1.79 Å, and lies 0.6 Å off the site, and one O atom has moved 1.3 Å off its site.", "At a charge of +2, HSE06 leaves a force of 1.7 eV/Å, net of any in the perfect cell, on an atom, so that state might gain up to some tenths of an eV by relaxing. With self-interaction taken out, the study in r²SCAN traps a hole 1.49 eV from the valence-band top, at a charge of 0. Methods can differ by half an eV or more on such a carrier, even on one structure.", "The remaining notes are on the crystal's structure and ground state.", "The crystal's relaxation began in space group C2/c with 12 atoms in the primitive cell, and ended within 0.03 Å of the higher symmetry of space group I4_1/a.", "An estimate puts this formula's other structure higher. It rests on a stored DFT result in our DFT code's r²SCAN+rVV10, shifted by a fit to the scale of our DFT code's r²SCAN. Only the shift depends on a structure that a learned potential relaxed."]}, "run_times": {"this_property": ["Our DFT code, r²SCAN single point, 2 runs (12 atoms): 8 s (60 k-points) and 14 s (245 k-points) on 4 vCPUs (AMD EPYC).", "Our DFT code, HSE06 single point with band energies (12 atoms, 32 k-points, bands at 2 k-points): 32 s on 16 vCPUs (AMD EPYC).", "Our DFT code, r²SCAN single point with band energies (12 atoms, 128 k-points, bands at 4 k-points): 10 s on 4 vCPUs (AMD EPYC).", "Our DFT code, r²SCAN DFPT Γ-point phonons, permittivity and Born charges with their ground state (12 atoms, 60 k-points, 60-point k-mesh for the density and further k-points of its own for the field's response): 18 s on 16 vCPUs (AMD EPYC).", "pydefect, finite-size charge corrections, 24 runs: 2 to 3 s each on 4 vCPUs (AMD EPYC), summing to 55 s.", "Its runs, timed or not, include those on the perfect crystal, and the semilocal search for the defect's structures."]}}